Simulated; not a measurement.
{"formula": "ScWFe4", "space_group": "F-43m", "property": "relaxed structure and formation energy", "method": {"name": "r²SCAN", "program": "dft", "known_error": "On magnetic metals in our tests, it missed measured formation enthalpies by 0.08 eV per atom and volumes by 2% on average. Its competing phases and elements may have used any of our builds. Put on one zero, their energies agreed within 0.13 meV per atom in nine of ten, but about one magnetic run in fifty ended in another state."}, "notes": ["A learned potential took the relaxation's first steps, and DFT finished it. No distortion of lower symmetry was looked for, except any that an order of spins or orbitals brings, so the crystal may be unstable against one.", "The values with spin–orbit coupling rest on a further run, with no atom moved and the spins started along c. All the others leave it out.", "The hull is built from a list of measured and predicted phases of these elements, in the same method. Most of those were relaxed by a learned potential and then loosely by DFT, which in a few left the potential's cell as it was.", "In our tests the cohesive energies of 22 transition metals missed by 0.4 eV per atom on average, and a compound carries its elements' errors in proportion.", "The states at the Fermi level are averaged over about 0.1 eV.", "The formation energy is relative to hcp Sc (ferromagnetic in r²SCAN, unlike the real metal; the moments lower that metal by about 40 meV per Sc atom), bcc W and ferromagnetic bcc Fe.", "Our list of phases has no other structure of this formula, so none was compared.", "r²SCAN puts the magnetic metals Cr, Fe and Co too low in energy beside many of their compounds, so one that has been made can seem unstable, most of all where that element is among its competing phases. In our tests, the formation energies of CoSb, Co₂P, Zr₂Co, HfCo₂, FeGe, FeSi and Cr₃Si lay about 0.1 to 0.2 eV per atom above measured ones, but those of Pt's alloys with Cr or Fe (CrPt₃, FePt, FePt₃ and Fe₃Pt) lay about as far below.", "The magnetic orders were compared without spin–orbit coupling, which is strong on W, and can change which is lowest.", "r²SCAN can give a metal moments that are too large, or that the real one lacks, and can choose the wrong order."], "structure": {"cell": {"a": 6.873}, "sites": [["Sc", "4a", 0, 0, 0], ["W", "4c", 0.25, 0.25, 0.25], ["Fe", "16e", 0.6248, 0.6248, 0.6248]], "relaxed_in": "r²SCAN", "before_relaxation": {"source": "a calculated one from the Alexandria database", "space_group": "F-43m", "cell": {"a": 6.824}, "sites": [["Sc", "4a", 0, 0, 0], ["W", "4c", 0.25, 0.25, 0.25], ["Fe", "16e", 0.6244, 0.6244, 0.6244]]}}, "values": {"formation_energy_eV_per_atom": 0.07, "energy_above_hull_meV_per_atom": 155, "cohesive_energy_eV_per_atom": 5.04, "band_gap_eV": 0.0, "states_at_fermi_level_per_eV_per_atom": 0.76, "unenhanced_sommerfeld_coefficient_mJ_per_K2_per_mol_of_atoms": 1.8, "density_g_per_cm3": 9.25, "volume_Å3_per_atom": 13.53, "magnetic_order": "ferrimagnetic", "kind_of_order_is_decided_in_this_method": true, "net_moment_μB_per_formula_unit": 7.9, "formation_energy_with_spin_orbit_eV_per_atom": 0.073, "band_gap_with_spin_orbit_eV": 0.0, "states_at_fermi_level_with_spin_orbit_per_eV_per_atom": 0.8, "dimensions_of_bonding": 3, "is_polar": false, "nearest_neighbours_Å": {"Fe–Fe": 2.43, "Sc–Fe": 2.85, "W–Fe": 2.85}, "neighbours": {"Sc": "12 Fe at 2.85 Å and 4 W at 2.98 Å", "W": "12 Fe at 2.85 Å and 4 Sc at 2.98 Å", "Fe": "6 Fe at 2.43 Å, 3 W at 2.85 Å and 3 Sc at 2.85 Å [icosahedron]"}, "lowest_mixture_of_other_formulas": [{"formula": "Sc6Fe23", "space_group": "Fm-3m", "share_of_atoms": 0.806, "formation_energy_eV_per_atom": -0.105, "structure_is_by_analogy": true}, {"formula": "W", "share_of_atoms": 0.167}, {"formula": "Fe", "share_of_atoms": 0.028}], "energy_above_that_mixture_meV_per_atom": 155}, "run_times": {"relaxation_and_ground_state": ["The learned potential PET-OMat, first guess at the structure, which DFT may not use (6 atoms): 11 s on 4 vCPUs (AMD EPYC).", "r²SCAN single point, 2 runs (6 atoms, spin-polarised): 14 s (8×8×8 k-mesh, light settings) and 15 s (5×5×5 k-mesh) on 4 vCPUs (Intel Xeon).", "r²SCAN relaxation (6 atoms, 8×8×8 k-mesh, spin-polarised, 6 steps): 33 s on 4 vCPUs (Intel Xeon).", "r²SCAN relaxation, 2 runs (spin-polarised): 19 s (12 atoms, 256 k-points, 6 steps) and 32 s (6 atoms, 8×8×8 k-mesh, 7 steps) on 16 vCPUs (Intel Xeon).", "r²SCAN single point, 9 runs: from 5 s (6 atoms, 8×8×8 k-mesh, light settings) to 61 s (12 atoms, 256 k-points, spin-polarised, light settings) on 4 vCPUs, summing to 4.3 min.", "r²SCAN single point (12 atoms, 500 k-points, spin-polarised): 28 s on 16 vCPUs (Intel Xeon).", "r²SCAN single point with band energies (6 atoms, 10×10×10 k-mesh, bands at 108 k-points, spin-polarised): 39 s on 4 vCPUs (Intel Xeon).", "r²SCAN single point with density of states (6 atoms, 6×6×6 k-mesh, 12×12×12 k-mesh for the density of states, spin-polarised): 21 s on 4 vCPUs (Intel Xeon).", "r²SCAN+SOC single point with density of states (6 atoms, 6×6×6 k-mesh, 12×12×12 k-mesh for the density of states): 27 s on 16 vCPUs (Intel Xeon).", "Together these used 54 vCPU-minutes."]}}